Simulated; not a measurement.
{"formula": "BaSi4O9", "space_group": "P-6c2", "property": "core-level binding energy in X-ray photoemission", "of": {"line": "Si 2p3/2"}, "method": {"name": "HSE06 without the valence electrons' spin–orbit coupling, with a core electron taken out of one atom in a supercell of 84 atoms, and the valence electrons relaxed (ΔSCF)", "program": "dft", "known_error": "In our tests without moments, this calculation in HSE06 missed 25 measured lines of B to Ti by 0.45 eV on average, mostly on the low side."}, "notes": ["The hole leaves the supercell charged. The DFT code adds 0.74 eV for its periodic images, with the electrons' permittivity of 2.7 to 2.8 that it gives in r²SCAN.", "Counted from the valence band's top, an energy tells as much of that top as of the atom's charge, and a spectrum that is counted from the Fermi level would lie higher.", "The sites of Si are numbered as the structure lists them, and a value without a site is the mean over its atoms.", "The energies are the calculation's own, with no measured line to set their scale. In the supercell, the DFT code's search for a lower state of the electrons was off. Satellites, vibrations and surfaces are left out.", "The remaining notes are on the crystal's structure and ground state.", "The gap in r²SCAN is typically 20 to 30% too narrow, by our tests."], "values": {"binding_energy_from_the_valence_band_top_eV": 99.36, "binding_energy_from_the_valence_band_top_by_site_eV": {"Si1": 99.5, "Si2": 99.31}, "counted_from": "the valence band's top"}, "structure": {"cell": {"a": 6.511, "c": 9.376}, "sites": [["Ba", "2a", 0, 0, 0], ["Si", "2c", "1/3", "2/3", 0], ["Si", "6k", 0.4544, 0.0328, 0.25], ["O", "6k", 0.4024, 0.2567, 0.25], ["O", "12l", 0.1102, 0.4395, 0.107]], "relaxed_in": "r²SCAN", "starting_structure": "a calculated one from the Materials Project"}, "ground_state": {"method": "r²SCAN", "program": "dft", "energy_above_hull_meV_per_atom": 9, "magnetic_order": "none"}, "notes_on_the_results": {"notes": ["The same calculation in plain r²SCAN gives a mean of 101.93 eV. Part of that difference is the core's own, and alike in all of the element's crystals."]}, "run_times": {"this_property": ["HSE06 single point (28 atoms, 24 k-points): 26 s on 16 vCPUs (AMD EPYC).", "r²SCAN DFPT permittivity and Born charges with their ground state (28 atoms, 48 k-points, 48-point k-mesh for the density and further k-points of its own for the field's response): 20 s on 16 vCPUs (AMD EPYC).", "pydefect, image-charge correction: 2 s on 4 vCPUs (AMD EPYC).", "HSE06 ΔSCF core-level binding energy from a ground state and a spin-polarised core-hole run, 2 runs (84 atoms, 2×2×2 k-mesh): 11 to 18 min each on 32 vCPUs (AMD EPYC).", "r²SCAN single point (28 atoms, 24 k-points): 12 s on 4 vCPUs (AMD EPYC).", "r²SCAN ΔSCF core-level binding energy from a ground state and a spin-polarised core-hole run, 2 runs (84 atoms, 2×2×2 k-mesh): 47 s to 1.8 min each on 16 vCPUs (AMD EPYC).", "Together these used 16 vCPU-hours."]}}